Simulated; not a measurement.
{"material": "amorphous Sb₅₅Sn₇Se₃₈", "family": "selector and phase-change alloys", "design": {"base": "Sb", "second": "Se", "second_percent": 38, "third": "Sn", "third_percent": 7, "fourth": null, "fourth_percent": 0}, "nominal_atomic_percent": {"Sb": 55.0, "Se": 38.0, "Sn": 7.0}, "method": "One cell of this glass, which learned potentials quenched from the melt and DFT then relaxed. One cell's values scatter about the glass's. The melts were cooled under a load, which was chosen to bring six trial glasses near their measured densities. So fast a quench leaves more disorder than a real glass has, and the composition may really crystallise or unmix. VASP then calculated the cells in r²SCAN+rVV10 at one k-point, without spin. A learned potential proposes how the ions follow a strain or a field, and directions in which it slides are pinned. That can leave one cell's modulus a fifth too high. The moduli are Voigt's averages, an upper bound. Neighbours are counted within 0.4 Å of the sum of their covalent radii but not across four-membered rings, and their means are over the atoms. The mean bond length averages each kind of bond's median. The formation energy is from the elements' crystals and molecules, with no correction. The electrons' responses are plain r²SCAN's. The spectrum is of independent electrons on a finer mesh, with the empty bands raised by HSE06's shift. Tauc's line is fitted where α is 100,000 to 400,000 per cm. The index is at 1550 nm, from that spectrum alone. The index leaves out the defects' absorption, below the Tauc gap or under 0.25 eV in r²SCAN. A nearly gapless cell's index can be a fifth from the others'.", "check_against_measurements": {"summary": "Against measurements on chalcogenide films and glasses, this method's mean error, and its root-mean-square error in a change, were: density 3% low and 4% (32 cases, and 1 with no value); Young's modulus 14% low and 20% (32 cases); index 7% high and 11% (18 cases); dielectric constant κ 4% high and 24% (8 cases, and 2 with no value); Tauc gap 22% low and 29% (27 cases). Over amorphous materials of all sorts, they were 1% high and 2% for 50 bond lengths, and 1% high and 13% for 53 coordination numbers. Between like materials the Tauc gap did no better than predicting no change. There were too few cases to judge dielectric constant κ. No formation energy or thermal conductivity was compared.", "properties": {"density": {"bar": "met", "least_change_taken_as_resolved": "10%"}, "Young's modulus": {"bar": "missed, with an error in a change of 20%, against a bar of 13% and 44% for predicting no change", "least_change_taken_as_resolved": "22%"}, "refractive index": {"bar": "missed, with an error in a change of 11%, against a bar of 3.5% and 22% for predicting no change", "least_change_taken_as_resolved": "13%"}, "mean bond length": {"bar": "missed, with an error in a change of 2.7% among films, against a bar of 2% and 22% for predicting no change", "least_change_taken_as_resolved": "4%"}, "mean coordination number": {"bar": "missed, with an error in a change of 13% (15% among films), against a bar of 10% and 69% for predicting no change", "least_change_taken_as_resolved": "17%"}}, "failed": {"Tauc gap, between like materials": "an error in a change of 29%, against a bar of 9% and 24% for predicting no change"}}, "atoms_in_the_cell": {"Sb": 54, "Se": 37, "Sn": 7}, "density_g_per_cm3": 5.756, "youngs_modulus_gpa": 27.979, "mean_coordination": 2.959, "mean_bond_length_angstrom": 2.796, "formation_energy_ev_per_atom": -0.079, "bulk_modulus_gpa": 21.701, "shear_modulus_gpa": 10.886, "failures": [], "structure_from_the_learned_potential": {"cubic_cell_side_angstrom": 14.203, "positions_angstrom": {"Sb": [[0.129, 6.855, 6.349], [11.204, 11.705, 1.935], [8.331, 8.623, 2.666], [0.337, 9.452, 9.371], [12.138, 8.149, 0.417], [2.463, 7.739, 4.664], [0.113, 13.431, 7.135], [3.2, 2.064, 12.2], [12.003, 4.344, 0.472], [1.55, 14.187, 11.049], [5.032, 4.615, 13.365], [11.083, 10.559, 13.488], [5.669, 2.301, 1.487], [11.944, 5.846, 9.835], [3.235, 11.218, 2.058], [3.832, 2.819, 8.5], [10.508, 1.547, 14.011], [8.325, 12.646, 1.715], [2.812, 13.568, 0.379], [10.809, 8.632, 6.519], [3.16, 10.417, 8.848], [9.015, 5.945, 9.991], [9.905, 11.432, 7.557], [2.07, 3.982, 10.423], [5.439, 10.277, 13.135], [5.317, 8.057, 3.509], [3.429, 6.227, 11.533], [4.058, 12.911, 10.316], [11.163, 3.737, 4.91], [1.015, 11.942, 3.749], [8.259, 5.985, 1.553], [8.25, 10.147, 0.282], [2.855, 11.535, 12.566], [11.489, 5.808, 7.01], [9.611, 2.759, 8.469], [11.466, 8.736, 9.416], [13.009, 2.795, 11.01], [5.69, 13.948, 0.144], [6.778, 0.985, 3.967], [5.627, 10.978, 4.992], [11.232, 9.028, 3.052], [10.644, 0.506, 5.484], [7.587, 10.066, 8.695], [7.208, 3.398, 11.947], [2.79, 4.89, 3.562], [6.755, 6.9, 13.468], [5.992, 0.772, 11.668], [8.153, 13.465, 6.327], [10.706, 11.619, 10.345], [5.55, 6.64, 9.692], [0.303, 9.199, 3.165], [13.304, 0.609, 12.98], [14.026, 11.13, 12.736], [8.692, 13.951, 10.823]], "Se": [[6.243, 8.248, 6.011], [1.563, 9.544, 0.807], [8.681, 3.106, 5.437], [3.116, 2.159, 2.346], [2.816, 4.476, 6.722], [0.249, 3.904, 3.896], [5.76, 11.827, 7.45], [10.538, 1.268, 2.413], [7.281, 11.717, 10.745], [11.511, 1.079, 7.921], [5.765, 5.538, 3.092], [1.083, 1.132, 8.768], [9.43, 13.38, 13.488], [1.298, 0.883, 5.422], [7.686, 0.989, 8.522], [10.336, 6.422, 13.842], [4.724, 8.193, 0.298], [10.35, 2.61, 11.121], [12.159, 12.647, 5.014], [10.815, 5.898, 3.596], [13.591, 4.758, 12.674], [0.222, 8.722, 11.847], [13.874, 2.102, 0.848], [2.098, 11.723, 6.633], [6.054, 4.102, 8.886], [8.143, 11.397, 4.411], [13.85, 12.758, 1.605], [1.991, 5.766, 1.171], [5.186, 2.415, 5.382], [8.21, 2.918, 0.139], [4.754, 13.405, 3.968], [13.398, 9.288, 6.186], [13.252, 12.262, 10.349], [1.137, 7.001, 8.76], [4.989, 9.267, 10.75], [9.126, 8.475, 10.677], [8.758, 6.416, 7.442]], "Sn": [[3.829, 0.084, 6.499], [13.119, 0.666, 3.247], [3.897, 7.787, 7.444], [1.953, 3.304, 0.287], [0.363, 3.268, 6.618], [13.445, 6.024, 2.53], [6.569, 4.856, 6.003]]}}, "structure_relaxed_by_dft": {"cubic_cell_side_angstrom": 14.389, "positions_angstrom": {"Sb": [[0.146, 7.066, 6.457], [11.22, 12.082, 1.962], [8.511, 8.632, 2.752], [0.385, 9.637, 9.564], [12.327, 8.296, 0.422], [2.501, 7.879, 4.856], [0.132, 13.492, 7.181], [3.189, 1.857, 12.353], [12.186, 4.275, 0.443], [1.592, 14.217, 11.098], [5.055, 4.661, 13.397], [11.219, 10.741, 13.694], [5.741, 2.47, 1.579], [11.979, 5.973, 10.003], [3.243, 11.47, 2.103], [3.883, 2.781, 8.521], [10.611, 1.489, 14.063], [8.22, 12.596, 2.002], [2.928, 13.856, 0.384], [10.986, 8.985, 6.721], [3.258, 10.488, 9.028], [9.035, 6.124, 10.18], [10.066, 11.677, 7.775], [2.183, 3.841, 10.548], [5.547, 10.323, 13.349], [5.569, 8.215, 3.497], [3.45, 6.185, 11.568], [4.111, 12.928, 10.431], [11.167, 3.917, 4.998], [0.897, 12.087, 3.751], [8.431, 6.011, 1.545], [8.371, 10.256, 0.389], [2.987, 11.7, 12.842], [11.47, 5.956, 7.139], [9.996, 2.592, 8.446], [11.664, 8.868, 9.624], [13.237, 2.698, 11.165], [5.792, 14.311, 0.104], [6.769, 0.996, 4.055], [5.651, 11.131, 5.129], [11.532, 9.384, 2.978], [10.943, 0.361, 5.474], [7.71, 10.29, 8.849], [7.268, 3.406, 11.996], [2.801, 5.051, 3.74], [6.821, 6.906, 13.675], [5.896, 0.852, 11.752], [8.341, 13.687, 6.364], [10.939, 11.836, 10.536], [5.641, 6.652, 9.778], [0.266, 9.309, 3.16], [13.481, 0.622, 13.267], [14.26, 11.222, 13.107], [8.809, 14.043, 11.05]], "Se": [[6.349, 8.481, 6.102], [1.58, 9.773, 0.829], [8.684, 3.137, 5.302], [3.184, 2.328, 2.294], [2.682, 4.483, 6.919], [0.215, 4.059, 4.011], [5.848, 12.015, 7.564], [10.714, 1.235, 2.252], [7.396, 11.844, 10.938], [11.795, 0.746, 7.942], [5.825, 5.658, 3.189], [1.178, 0.968, 8.8], [9.366, 13.553, 13.672], [1.235, 0.774, 5.437], [7.948, 0.963, 8.481], [10.502, 6.494, 14.117], [4.791, 8.198, 0.307], [10.544, 2.616, 11.072], [12.208, 12.557, 5.105], [11.013, 6.116, 3.749], [13.693, 4.745, 12.754], [0.269, 8.859, 12.03], [14.191, 2.268, 0.781], [2.196, 11.79, 6.782], [6.07, 4.113, 8.964], [8.188, 11.467, 4.455], [14.026, 13.029, 1.664], [2.0, 6.165, 1.516], [5.179, 2.437, 5.482], [8.291, 3.116, 14.35], [4.731, 13.584, 4.039], [13.577, 9.49, 6.3], [13.451, 12.434, 10.58], [0.914, 7.1, 8.978], [5.116, 9.334, 10.927], [9.298, 8.664, 10.816], [8.874, 6.446, 7.573]], "Sn": [[3.737, 14.289, 6.582], [13.319, 0.968, 3.064], [4.056, 7.886, 7.472], [2.214, 3.747, 0.23], [0.305, 3.168, 6.645], [13.581, 6.093, 2.418], [6.589, 4.769, 5.989]]}}, "run_times": ["melt and quench on a learned NEP in LAMMPS, and an anneal on PET-MAD-S 1.6, 6 runs (98 to 102 atoms): 691 to 968 s each on 4 vCPUs (Intel Xeon).", "r²SCAN+rVV10 relaxation in VASP, 6 runs (98 to 102 atoms): 429 to 2,747 s each on 16 vCPUs (AMD EPYC, Intel Xeon).", "a step, with no result, 4 runs: 77 to 7,512 s each on 16 vCPUs (AMD EPYC, Intel Xeon).", "r²SCAN+rVV10 elastic constants in VASP, 5 runs (98 to 102 atoms): 798 to 1,534 s each on 16 vCPUs (AMD EPYC, Intel Xeon).", "HSE06 levels in VASP, 4 runs (98 to 102 atoms): 175 to 244 s each on 16 vCPUs (AMD EPYC, Intel Xeon).", "r²SCAN optical spectrum in VASP, 4 runs (98 to 102 atoms): 369 to 436 s each on 16 vCPUs (AMD EPYC, Intel Xeon).", "r²SCAN+rVV10 elastic constants in VASP, with no result: 308 s on 16 vCPUs (AMD EPYC)."]}